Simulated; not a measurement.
{"formula": "Na3Ba2NpS6", "space_group": "C2/m", "property": "refractive index and optical absorption", "method": {"name": "r²SCAN+rVV10 by independent particles, moved to HSE06's gap, without excitons, local fields, phonons or spin–orbit coupling", "program": "dft", "known_error": "We have no test on magnets, and in our tests on 54 other crystals with direct gaps over 1.2 eV, it missed the refractive index measured below the gap by 3% on average."}, "notes": ["Spin–orbit coupling, which is left out, splits a partly filled f shell, and may change the gap and this spectrum markedly.", "The onsets share the error of HSE06's gap. We have no test on such magnets, and in our tests on four magnetic dioxides of actinides HSE06 missed the measured gap by 0.3 eV on average.", "The remaining notes are on the crystal's structure and ground state.", "A partly filled 5f shell has several states in r²SCAN, and a calculation can end in one that is up to 0.1 eV per atom above the lowest, with another gap and another ranking of the magnetic orders.", "The ground state's moments on neptunium are the spins alone, without the orbital moments that spin–orbit coupling brings. The real moments on neptunium, and their order, may be quite different, or they may vanish.", "r²SCAN puts the filled 5f levels of neptunium too high and the empty ones too low, so the real gap may be much wider than r²SCAN's.", "r²SCAN+rVV10 can choose the wrong magnetic order, or give one to a crystal that really has none."], "caution": "Some of these results are doubtful; see the notes after them.", "structure": {"cell": {"a": 7.516, "b": 13.048, "c": 6.905, "beta": 111.26}, "sites": [["Na", "2a", 0, 0, 0], ["Na", "4g", 0, 0.3434, 0], ["Ba", "4h", 0, 0.1693, 0.5], ["Np", "2d", 0, 0.5, 0.5], ["S", "4i", 0.2873, 0, 0.7254], ["S", "8j", 0.2259, 0.3568, 0.7453]], "relaxed_in": "r²SCAN+rVV10", "starting_structure": "a calculated one from the Alexandria database"}, "values": {"refractive_index_at_long_wavelengths": 2.23, "electronic_permittivity": 4.96, "refractive_index_at_589_nm": 2.46, "refractive_index_at_589_nm_by_polarisation": {"at 40° from c": 2.4, "along b": 2.43, "at 19° from a": 2.53}, "birefringence_at_long_wavelengths": 0.076, "birefringence_at_589_nm": 0.131, "abbe_number": null, "onset_of_direct_absorption_at_1_per_μm_eV": 2.23, "onset_above_band_gap_eV": 0.38, "onset_of_direct_absorption_at_10_per_μm_eV": 2.69, "direct_absorption_at_589_nm_per_μm": 0.23, "efficiency_of_an_ideal_solar_cell_0.5_μm_thick_by_direct_absorption_percent": 16.4}, "ground_state": {"method": "r²SCAN+rVV10", "program": "dft", "energy_above_hull_meV_per_atom": 61, "magnetic_order": "antiferromagnetic"}, "notes_on_the_results": {"notes": ["Every transition is moved up by 1.01 eV, which makes the least direct gap 1.90 eV, as in HSE06. The band gap in HSE06 is 1.85 eV, and without phonons nothing is absorbed between the two.", "The transition across r²SCAN+rVV10's least direct gap is forbidden or nearly so: its Kane energy 2|p|²/m is under 0.01 eV. No transition at that point up to 3.0 eV higher has a mean Kane energy of 1 eV.", "Direct absorption that is under 1 per μm, but can still matter in a thick piece, begins at the least direct gap of 1.90 eV.", "Some polarisation reaches 1 per μm at 1.96 eV, but from 1.99 to 2.19 eV none does, and only at 2.25 eV do they all. The first polarisation lies along b and the last at 52° from c, 90° apart. In between, the strongest absorption falls back to 0.17 per μm, at 2.14 eV.", "Up to 9 eV, the mean ε₂, smoothed by 0.1 eV, has peaks of 2.5 at 2.9 eV and 4.0 at 4.2 eV.", "Light of 589 nm lies above the direct gap, so the index there is the real part of a complex one, which we haven't tested and which can change fast with the wavelength. The mean index rises by 0.2646 from 656 to 486 nm, for an Abbe number of 5.5, which doesn't count, since the crystal absorbs at or near those wavelengths.", "Sunlight (AM1.5G) offers 18.1 mA/cm² above the band gap of 1.85 eV, of which a film 500 nm thick on a mirror, with no reflection at its front, absorbs 11.6. With only the radiative loss of a perfect absorber with that gap, a film's efficiency would be 16.4%. That is as uncertain as the absorption near the edge.", "The shift exceeds the gap that it corrects, so the strength of the absorption near the edge is uncertain. Where that absorption is strong, the index is uncertain too, even at long wavelengths. In a magnet one shift for all transitions is crude, and those within an ion's own shell, which colour many such crystals, are missing. With Np, spin–orbit coupling could lower the edge by anything from almost nothing to about 1.2 eV, and no value from this spectrum is corrected for that. If p, d or f levels of Np form a band edge, spin–orbit coupling mixes them, which can brighten a weak or forbidden transition, though not one that parity forbids, and can shrink the spread between polarisations. r²SCAN+rVV10 misplaces the f levels of Np, so the transitions from or to them are unreliable.", "A weaker band lies below the main absorption, and the onset at 1 per μm may be either's."]}, "run_times": {"this_property": ["HSE06 single point with band energies (24 atoms, 12 k-points, bands at 5 k-points, spin-polarised): 17 min on 16 vCPUs (Intel Xeon).", "HSE06 single point with band energies (24 atoms, 12 k-points, bands at 5 k-points, spin-polarised): 11 min on 32 vCPUs (Intel Xeon).", "PBEsol+U single point, 2 runs (24 atoms, 9 k-points, spin-polarised): 29 to 95 s each on 4 vCPUs (Intel Xeon).", "PBEsol+U search for the lowest filling of the orbitals (24 atoms, 9 k-points, spin-polarised, light settings): 5.8 min on 4 vCPUs (Intel Xeon).", "r²SCAN+rVV10 single point with independent-particle optics, 2 runs (24 atoms, 60 k-points, spin-polarised): 1.7 min (1 k-point for the optics, 81 empty bands) and 37 min (158 empty bands, k·p interpolation between the k-points) on 16 vCPUs (Intel Xeon).", "Together these used 21 vCPU-hours."]}}